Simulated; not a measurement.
{"formula": "GaNpSn2Br8", "space_group": "P2/m", "property": "magnetic ground state among collinear orders", "method": {"name": "r²SCAN+rVV10", "program": "dft", "known_error": "On compounds of Ce, Yb and the actinides in our tests, it told rightly whether a magnet has a net moment or is an antiferromagnet in 29 of 41, and gave moments to 30 of 43 that have no magnetic order."}, "notes": ["The moments are spins alone, and a site's is that within a sphere whose radius is about 0.4 of its atom's shortest bond.", "The values with spin–orbit coupling rest on a further run, with no atom moved and the spins started along c. All the others leave it out. A small change in an actinide's spin doesn't show that the coupling matters little.", "A partly filled 5f shell has several states in r²SCAN, and a calculation can end in one that is up to 0.1 eV per atom above the lowest, with another gap and another ranking of the magnetic orders.", "The moments on neptunium are the spins alone, without the orbital moment, which opposes the spin and is usually as large or larger. The real moments on neptunium, and their order, may be quite different, or they may vanish.", "The fillings of the 5f orbitals in these states weren't compared, so some of the difference between them may not be a coupling of the spins.", "r²SCAN puts the filled 5f levels of neptunium too high and the empty ones too low, so the real gap may be much wider than r²SCAN's, as it was by 1.5 to 2 eV in our tests of three dioxides.", "With spin–orbit coupling a gap in r²SCAN+rVV10 is usually too narrow, so it needn't be nearer the real one than the gap without."], "caution": "Some of these results are doubtful; see the notes after them.", "structure": {"cell": {"a": 6.792, "b": 8.742, "c": 7.021, "beta": 90.92}, "sites": [["Ga", "1a", 0, 0, 0], ["Np", "1b", 0, 0.5, 0], ["Sn", "2l", 0.5, 0.2426, 0.5], ["Br", "2m", 0.2583, 0, 0.6419], ["Br", "2n", 0.2332, 0.5, 0.6588], ["Br", "4o", 0.256, 0.261, 0.1448]], "relaxed_in": "r²SCAN+rVV10", "starting_structure": "a calculated one from the Alexandria database"}, "values": {"magnetic_order": "antiferromagnetic", "kind_of_order_is_decided_in_this_method": true, "net_moment_μB_per_formula_unit": 0.0, "site_moments_μB": {"Np": [3.75, -3.75]}, "with_spin_orbit": {"sizes_of_spin_moments_μB": {"Np": 3.62}}, "without_it_on_the_same_k_points": {"sizes_of_spin_moments_μB": {"Np": 3.76}}, "list_of_orders": [{"order": "the ground state's order (spins opposed in all of the Np–Np pairs at 6.70 Å, all at 7.07 Å and all at 8.81 Å)", "energy_meV_per_magnetic_atom": -10.7}, {"order": "spins opposed in all of the Np–Np pairs at 6.70 Å, all at 7.07 Å and none at 8.81 Å", "energy_meV_per_magnetic_atom": -7.4}, {"order": "spins opposed in all of the Np–Np pairs at 6.70 Å, none at 7.07 Å and all at 8.81 Å", "energy_meV_per_magnetic_atom": -1.2}, {"order": "parallel spins", "energy_meV_per_magnetic_atom": 0}]}, "ground_state": {"method": "r²SCAN+rVV10", "program": "dft", "energy_above_hull_meV_per_atom": 90}, "notes_on_the_results": {"notes": ["By their coarse meshes of k-points, the list's energies can be several meV off.", "Spins are opposed in all of the Np–Np pairs at 6.79 Å and in all at 7.02 Å. The spins form alternating (1 1 −1) layers, 4.3 Å apart. With its spins parallel, the net moment is 4.00 μB per formula unit, which counts the spin outside the spheres too.", "This is the lowest state found from eight collinear starts. The list's distances and energies, per Np, are from rougher runs with fewer k-points, on the structure relaxed from parallel spins. With the two compared states relaxed and with the full k-points, this state lies 28 meV per Np below parallel spins. The list leaves out further states, from +19.2 up.", "This order ends lower than in the list, after a relaxation that strains the crystal by up to 1.4%."]}}